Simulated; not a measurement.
{"formula": "SmBr3", "space_group": "Cmcm", "property": "surface energy and band edges", "of": {"face": "(0 1 0)", "termination": "Br, with 2 Br at 0.81 Å beneath it as cut"}, "method": {"name": "r²SCAN+rVV10 on a slab, with HSE06 for the band edges that are marked so", "program": "our DFT code", "known_error": "In our tests on ten faces, ionisation energies were on average 0.4 eV off in HSE06 and 0.8 in r²SCAN, and up to 1.1 and 1.7 too low (MgO), and seven faces' affinities 0.3 and 0.4 eV off on average, and up to 0.9 and 1.2; the surface energy is untested."}, "notes": ["Layers, chains or molecules can stay where the learned potential left them, with forces under the limit, so the outer atoms' moves are unsure.", "The cut breaks no bond between nearest neighbours.", "The band edges leave out the 4f levels of Sm, which may really lie in the gap and set the ionisation energy or the affinity.", "The slab is bare and stoichiometric. A learned potential (PET-OMat) chose its cut and starting positions, from which r²SCAN+rVV10 relaxed it, with its middle held. A reconstruction may have been missed.", "The remaining notes are on the crystal's structure and ground state.", "Only estimates put some other structures of this formula higher, so one may still be lower. They rest partly on a stored DFT result in VASP's r²SCAN+rVV10, shifted by a fit to the scale of our DFT code's r²SCAN+rVV10, and partly on a structure that a learned potential relaxed, and DFT didn't.", "Sm is calculated as trivalent, with its 4f electrons held in the core, so their moment and levels are left out. Its PAW file is pslibrary's, regenerated with an added f projector that was set by agreement with VASP.", "Sm's empty 4f level may really lie below the conduction band, and narrow the gap.", "The gap in r²SCAN+rVV10 is usually too narrow, unless a real 4f level lies inside it."], "values": {"surface_energy_J_per_m2": 0.13, "cleavage_energy_meV_per_A2": 16.2, "ionisation_energy_eV": 7.06, "electron_affinity_eV": 4.04, "ionisation_energy_hse06_eV": 7.48, "electron_affinity_hse06_eV": 3.8, "gap_at_face_eV": 3.03, "tensile_surface_stress_averaged_over_directions_N_per_m": 0.1, "outer_atoms_move_out_from_slab_middle_A": {"Br": 0.01}}, "structure": {"cell": {"a": 4.03, "b": 12.712, "c": 9.103}, "sites": [["Sm", "4c", 0, 0.2428, 0.25], ["Br", "4c", 0, 0.582, 0.25], ["Br", "8f", 0, 0.1458, 0.5657]], "relaxed_in": "r²SCAN+rVV10", "starting_structure": "a calculated one from the Materials Project", "slab": {"atoms": 24, "thickness_A": 19.1, "surface_cell": {"a": 4.03, "b": 9.1, "gamma": 90.0}}}, "ground_state": {"method": "r²SCAN+rVV10", "program": "our DFT code", "energy_above_hull_meV_per_atom": 0, "magnetic_order_without_4f_moments": "none"}, "run_times": {"this_property": ["The learned potential PET-OMat, first guess at the structure, which DFT may not use (8 atoms): 8 s on 4 vCPUs (AMD EPYC).", "The learned potential PET-OMat, screening and relaxations of candidate slabs, 3 runs (at most 128 atoms): from 22 s (1 face) to 3.1 min (13 faces) on 16 vCPUs (AMD EPYC), summing to 4.1 min.", "Our DFT code, r²SCAN+rVV10 relaxation in a fixed cell, 6 runs (cell with vacuum): from 11 s (24 atoms, 8 k-points, 2 steps) to 22 s (32 atoms, 8 k-points, 4 steps) on 16 vCPUs (AMD EPYC), summing to 92 s.", "Our DFT code, r²SCAN+rVV10 single point, 8 runs: from 7 s (8 atoms, 45 k-points) to 23 s (24 atoms, 15 k-points, cell with vacuum) on 4 vCPUs (AMD EPYC), summing to 90 s.", "Our DFT code, r²SCAN+rVV10 single point, 4 runs (cell with vacuum): from 9 s (24 atoms, 9 k-points) to 14 s (32 atoms, 10 k-points) on 16 vCPUs (AMD EPYC), summing to 46 s.", "Our DFT code, r²SCAN+rVV10 single point with band energies, 3 runs (cell with vacuum): from 17 s (24 atoms, 15 k-points, bands at 21 k-points) to 39 s (32 atoms, 10 k-points, bands at 24 k-points) on 16 vCPUs (AMD EPYC), summing to 78 s.", "Our DFT code, r²SCAN+rVV10 single point with band energies, 2 runs (8 atoms, bands at 1 k-point): 6 s (24 k-points) and 7 s (45 k-points) on 4 vCPUs (AMD EPYC).", "Our DFT code, HSE06 single point, 4 runs: from 17 s (8 atoms, 24 k-points) to 12 min (24 atoms, 9 k-points, cell with vacuum) on 16 vCPUs (AMD EPYC), summing to 17 min.", "Together these used 6.6 vCPU-hours.", "These runs were for 3 cuts of its faces together."]}}